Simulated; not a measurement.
{"formula": "AgCuInGaTe4", "space_group": "I-4", "property": "point defect", "of": {"defect": "Mg on Cu's site"}, "method": {"name": "r²SCAN+rVV10 supercell at one k-point, searched from several starting structures in PBEsol, corrected for its size, and set against HSE06's band edges", "program": "VASP 6.6.1, with our DFT code for the band edges and the permittivity, and pydefect 0.10.1 for the correction", "known_error": "Twenty donors' levels were 0.15 eV from measured ones on average, but the seven deeper than 0.1 eV were 0.4 off and the worst 1.4; formation energies were 0.5 eV off for Schottky and Frenkel pairs, nearly all in halides, and a like calculation of neutral oxygen vacancies was 0.8 eV off."}, "notes": ["Charges from +1 to −1 were calculated, in a supercell of 48 atoms whose images lie 11.6 Å apart. There, at one mean-value k-point, away from Γ, VASP relaxed eight defect structures with PBEsol, and then, with r²SCAN+rVV10, the best at each charge that the defect held. A relaxation stops, often at its first step in the second functional, once it is predicted to gain under 4 meV more in the first or 8 meV in the second, and that gain is counted. One that runs out of steps may have up to 50 meV left. The size correction (after Kumagai and Oba) uses a static permittivity of 12.8 to 13.4 by axis.", "Only the nearest neighbours are listed, so longer bonds may be left out.", "The remaining notes are on the crystal's structure and ground state.", "r²SCAN+rVV10 puts Cu's and Ag's filled d levels too high, so such a compound's gap is typically 0.6 to 1.1 eV too narrow, and can close.", "With spin–orbit coupling a gap in r²SCAN+rVV10 is usually too narrow, so it needn't be nearer the real one than the gap without."], "caution": "Some of these results are doubtful; see the notes after them.", "structure": {"cell": {"a": 6.256, "c": 12.25}, "sites": [["Ag", "2a", 0, 0, 0], ["Cu", "2c", 0, 0.5, 0.25], ["In", "2d", 0, 0.5, 0.75], ["Ga", "2b", 0, 0, 0.5], ["Te", "8g", 0.2241, 0.2581, 0.3744]], "relaxed_in": "r²SCAN+rVV10", "starting_structure": "a calculated one from the Materials Project"}, "values": {"stable_charges": null, "transition_levels": null, "formation_energy_with_fermi_level_at_valence_band_top_eV": null, "formation_energy_with_fermi_level_in_mid_gap_eV": null}, "ground_state": {"method": "r²SCAN+rVV10", "program": "our DFT code", "energy_above_hull_meV_per_atom": 5, "magnetic_order": "none"}, "notes_on_the_results": {"notes": ["The band edges are HSE06's, by our DFT code, 1.1 eV apart. Aligned by the mean electrostatic potential, HSE06's valence-band top lies 0.35 eV below r²SCAN+rVV10's, and its conduction-band bottom 0.18 eV above r²SCAN+rVV10's, whose gap is 0.57 eV with the supercell's settings. These values leave out spin–orbit coupling, which narrows the ground state's gap by 0.18 eV. Unless it is said below, a deep level stays put while those edges move, so its depth changes by that edge's shift.", "The defect's levels aren't settled, since at a charge of −1 the whole cell rearranged. Started from the same rearrangement, the perfect supercell gains nothing that matters in PBEsol, so the rearrangement is the defect's own, and reaches too far for this cell.", "The study goes on without counting those runs of the defect, so none of the numbers below is settled. That leaves no calculated state at a charge of −1, though one there may be stable. It may lie far lower, so any formation energy below may be far too high, and any charge beyond those that were calculated is a guess. As the Fermi level rises through the gap, the defect's charge goes from +1 to 0. (+1/0) is shallow: no deeper state of its electron was found, and a hydrogen-like model with a calculated band mass of 0.094 free-electron masses binds it by under 0.01 eV.", "At a charge of +1, it has 4 Te at 2.75 Å, where Cu had 4 Te at 2.57 Å.", "Formation energy, not settled: 0.39 eV with the Fermi level in mid-gap (−0.17 eV at the valence-band top and 0.93 eV at the conduction-band bottom), under the conditions of growth that favour the defect most, with chemical potentials, counted from the elements at 0 K, of −1.73 eV for Mg and −0.12 eV for Cu, in equilibrium with solid CuGaTe₂ from the Materials Project, solid GaTe from the Materials Project and solid MgTe from the Materials Project. Where the energy is below zero, the defect would form until it had moved the Fermi level. These energies put the crystal 5 meV per atom above its competing phases of other formulas, which is within the functional's error, so it is taken as level with them, which narrows the chemical potentials' range or fixes them.", "At a charge of −1 at least one starting structure didn't settle, or rearranged the whole cell, and is left out. At a charge of −1 the extra electrons spread widely from each of the search's usual starting structures that settled in PBEsol, whose conduction band lies too low. So three distorted starting structures were relaxed again at a k-point where that band lies 0.25 eV higher. The lowest structure that kept those electrons localised is the best at that charge back at the usual k-point, but its distortion reaches too far for this cell. A DX centre isn't ruled out.", "These further numbers aren't settled. A state at a charge of −1 isn't counted, since the whole cell rearranged. If it is counted, then by r²SCAN+rVV10's own states, at +1 and −1, the uncounted state at a charge of −1 misses being stable by 0.79 eV."]}, "run_times": {"this_property": ["Our DFT code, r²SCAN single point, 2 runs (8 atoms): 13 s (36 k-points) and 27 s (144 k-points) on 4 vCPUs (Intel Xeon Platinum 8488C).", "Our DFT code, r²SCAN single point with band energies, 3 runs (8 atoms): from 14 s (5×5×5 k-mesh, bands at 3 k-points) to 46 s (75 k-points, bands at 4 k-points) on 4 vCPUs, summing to 1.7 min.", "Our DFT code, HSE06 single point with band energies (8 atoms, 75 k-points, bands at 1 k-point): 69 s on 16 vCPUs (Intel Xeon).", "Our DFT code, r²SCAN DFPT Γ-point phonons, permittivity and Born charges with their ground state (8 atoms, 144 k-points, further k-points of its own for the field's response): 2.8 min on 16 vCPUs (Intel Xeon).", "pydefect, finite-size charge corrections, 11 runs: 2 to 4 s each on 4 vCPUs (AMD EPYC), summing to 30 s.", "Its runs, timed or not, include those on the perfect crystal, and any on an element, but not those behind its hull of competing phases."]}}